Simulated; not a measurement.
{"formula": "Pd4Au3Ge", "space_group": "I4/mmm", "property": "plasma frequency and Fermi velocity", "method": {"name": "r²SCAN", "program": "The DFT code and BoltzTraP2 26.3.1", "known_error": "In our tests on 28 metals, its plasma frequencies missed the measured ones by 13% in the median and were mostly too high, most of all in the magnets Fe and FeSn, at 1.7 and 2.6 times the measured."}, "notes": ["BoltzTraP2 interpolated the bands from 1066 irreducible k-points. The sums over the Fermi surface are at 300 K, without spin–orbit coupling. The plasma frequency is Drude's, unscreened. All electrons are taken to have one mean free path λ, which isn't calculated. Correlations that make electrons heavier are left out."], "structure": {"cell": {"a": 4.213, "c": 14.319}, "sites": [["Pd", "8g", 0, 0.5, 0.1174], ["Au", "2a", 0, 0, 0], ["Au", "4e", 0, 0, 0.249], ["Ge", "2b", 0, 0, 0.5]], "relaxed_in": "r²SCAN", "starting_structure": "a calculated one from the Alexandria database"}, "values": {"plasma_frequency_eV": 5.16, "rms_fermi_velocity_1e5_m_per_s": 6.24, "resistivity_times_mean_free_path_1e-16_ohm_m2": 12.6, "lowest_plasma_frequency_eV": 4.96, "highest_plasma_frequency_eV": 5.53, "resistivity_times_mean_free_path_along_best_axis_1e-16_ohm_m2": 12.1, "resistivity_times_mean_free_path_along_worst_axis_1e-16_ohm_m2": 12.8}, "ground_state": {"method": "r²SCAN", "program": "dft", "energy_above_hull_meV_per_atom": 70, "magnetic_order": "none"}, "notes_on_the_results": {"notes": ["The plasma frequency is 4.96 eV in the ab plane and 5.53 along c, with a root mean square of 5.16. On their own k-mesh, these sums have 0.42 states per eV and atom at the Fermi level.", "The resistivity times λ is 12.8 × 10⁻¹⁶ Ω m² in the ab plane and 12.1 along c, with a harmonic mean of 12.6."]}, "run_times": {"this_property": ["r²SCAN single point with band energies, 2 runs (8 atoms, 400 k-points): 14 s (bands at 65 k-points) and 23 s (bands at 161 k-points) on 4 vCPUs (AMD EPYC).", "r²SCAN single point with band energies, 5 runs (8 atoms, 400 k-points): from 12 s (bands at 320 k-points) to 24 s (bands at 1,066 k-points) on 16 vCPUs (AMD EPYC), summing to 80 s.", "BoltzTraP2, band interpolation and Boltzmann transport, 4 runs (8 atoms, 4 bands): from 8 s (65 irreducible k-points) to 16 s (1,066 irreducible k-points) on 4 vCPUs (Intel Xeon), summing to 43 s.", "Together these used 27 vCPU-minutes."]}}